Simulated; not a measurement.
{"formula": "Al10Ge2O19", "space_group": "Cmc2_1", "property": "infrared spectrum", "method": {"name": "r²SCAN, from the harmonic vibrations at Γ and the Born charges", "program": "dft", "known_error": "In our tests of r²SCAN on 200 measured infrared and Raman lines of 41 crystals, half of the frequencies were within 1.6% and nine in ten within 7%, soft ones worst, but no intensity was compared with a measurement."}, "notes": ["By symmetry, the optical modes are 37A2, seen in Raman spectra alone; and 55A1 + 36B1 + 55B2, seen in both Raman and infrared spectra.", "Only a few kinds of bond are examined in naming a mode's motion, so it may also stretch others.", "The lines are at their harmonic, transverse frequencies. Stability away from Γ wasn't calculated. Intensities are areas, averaged over directions and for a mole of the formula as it's written. A relative one has the largest as 100, and is null where symmetry forbids the line. Brackets give the direction of the field that is absorbed. Only the main shares of the kinetic energy are given.", "The remaining notes are on the crystal's structure and ground state.", "The gap in r²SCAN is typically 20 to 30% too narrow, by our tests."], "caution": "Some of these results are doubtful; see the notes after them.", "values": {"infrared_active_lines": 146, "strongest_line_cm-1": 551, "its_intensity_km_per_mol": 1379, "total_intensity_km_per_mol": 21996, "highest_polar_longitudinal_frequency_cm-1": 1045, "lines": [{"frequency_cm-1": 79, "symmetry": "A1 (∥ c)", "relative_intensity": 0, "raman_active": true, "kinetic_energy": "O 39%, Ge 31%, Al 30%"}, {"frequency_cm-1": 89, "symmetry": "B2 (∥ b)", "relative_intensity": 0, "raman_active": true, "kinetic_energy": "O 47%, Al 34%, Ge 18%"}, {"frequency_cm-1": 93, "symmetry": "A2", "relative_intensity": null, "raman_active": true, "kinetic_energy": "O 40%, Al 34%, Ge 25%"}, {"frequency_cm-1": 93, "symmetry": "B1 (∥ a)", "relative_intensity": 0, "raman_active": true, "kinetic_energy": "O 42%, Al 39%, Ge 19%"}, {"frequency_cm-1": 108, "symmetry": "A1 (∥ c)", "relative_intensity": 0, "raman_active": true, "kinetic_energy": "O 66%, Al 22%"}, {"frequency_cm-1": 118, "symmetry": "B2 (∥ b)", "relative_intensity": 2, "raman_active": true, "kinetic_energy": "Ge 41%, O 36%, Al 24%"}, {"frequency_cm-1": 142, "symmetry": "B2 (∥ b)", "relative_intensity": 7, "raman_active": true, "kinetic_energy": "O 64%, Al 32%"}, {"frequency_cm-1": 149, "symmetry": "A1 (∥ c)", "relative_intensity": 0, "raman_active": true, "kinetic_energy": "O 45%, Al 30%, Ge 25%"}, {"frequency_cm-1": 155, "symmetry": "A2", "relative_intensity": null, "raman_active": true, "kinetic_energy": "O 45%, Al 36%, Ge 18%"}, {"frequency_cm-1": 156, "symmetry": "B2 (∥ b)", "relative_intensity": 0, "raman_active": true, "kinetic_energy": "O 62%, Ge 26%"}, {"frequency_cm-1": 157, "symmetry": "B1 (∥ a)", "relative_intensity": 0, "raman_active": true, "kinetic_energy": "Ge 58%, O 24%, Al 19%"}, {"frequency_cm-1": 157, "symmetry": "A1 (∥ c)", "relative_intensity": 1, "raman_active": true, "kinetic_energy": "O 42%, Al 31%, Ge 27%"}, {"frequency_cm-1": 162, "symmetry": "A2", "relative_intensity": null, "raman_active": true, "kinetic_energy": "Ge 52%, O 29%, Al 19%"}, {"frequency_cm-1": 173, "symmetry": "B2 (∥ b)", "relative_intensity": 0, "raman_active": true, "kinetic_energy": "Al 49%, O 48%"}, {"frequency_cm-1": 175, "symmetry": "A1 (∥ c)", "relative_intensity": 1, "raman_active": true, "kinetic_energy": "O 56%, Ge 31%"}, {"frequency_cm-1": 181, "symmetry": "B2 (∥ b)", "relative_intensity": 0, "raman_active": true, "kinetic_energy": "O 44%, Ge 35%, Al 21%"}, {"frequency_cm-1": 187, "symmetry": "A1 (∥ c)", "relative_intensity": 4, "raman_active": true, "kinetic_energy": "Ge 43%, O 32%, Al 25%"}, {"frequency_cm-1": 193, "symmetry": "A2", "relative_intensity": null, "raman_active": true, "kinetic_energy": "O 52%, Al 37%"}, {"frequency_cm-1": 196, "symmetry": "B1 (∥ a)", "relative_intensity": 9, "raman_active": true, "kinetic_energy": "O 75%, Al 23%"}, {"frequency_cm-1": 199, "symmetry": "A1 (∥ c)", "relative_intensity": 0, "raman_active": true, "kinetic_energy": "O 45%, Al 35%, Ge 20%"}, {"frequency_cm-1": 200, "symmetry": "B2 (∥ b)", "relative_intensity": 1, "raman_active": true, "kinetic_energy": "O 41%, Ge 36%, Al 23%"}, {"frequency_cm-1": 207, "symmetry": "B1 (∥ a)", "relative_intensity": 2, "raman_active": true, "kinetic_energy": "O 68%, Al 29%"}, {"frequency_cm-1": 210, "symmetry": "A2", "relative_intensity": null, "raman_active": true, "kinetic_energy": "O 83%"}, {"frequency_cm-1": 210, "symmetry": "A1 (∥ c)", "relative_intensity": 3, "raman_active": true, "kinetic_energy": "Al 52%, O 46%"}, {"frequency_cm-1": 215, "symmetry": "B2 (∥ b)", "relative_intensity": 2, "raman_active": true, "kinetic_energy": "O 47%, Ge 28%, Al 25%"}, {"frequency_cm-1": 215, "symmetry": "B1 (∥ a)", "relative_intensity": 0, "raman_active": true, "kinetic_energy": "O 75%, Al 23%"}, {"frequency_cm-1": 223, "symmetry": "B2 (∥ b)", "relative_intensity": 1, "raman_active": true, "kinetic_energy": "O 66%, Al 29%"}, {"frequency_cm-1": 223, "symmetry": "A2", "relative_intensity": null, "raman_active": true, "kinetic_energy": "O 64%, Al 34%"}, {"frequency_cm-1": 229, "symmetry": "A1 (∥ c)", "relative_intensity": 0, "raman_active": true, "kinetic_energy": "O 53%, Al 37%"}, {"frequency_cm-1": 229, "symmetry": "B1 (∥ a)", "relative_intensity": 0, "raman_active": true, "kinetic_energy": "O 77%, Al 22%"}, {"frequency_cm-1": 244, "symmetry": "A2", "relative_intensity": null, "raman_active": true, "kinetic_energy": "Al 55%, O 39%"}, {"frequency_cm-1": 246, "symmetry": "A1 (∥ c)", "relative_intensity": 0, "raman_active": true, "kinetic_energy": "O 45%, Al 40%, Ge 15%"}, {"frequency_cm-1": 247, "symmetry": "A2", "relative_intensity": null, "raman_active": true, "kinetic_energy": "O 83%"}, {"frequency_cm-1": 249, "symmetry": "B1 (∥ a)", "relative_intensity": 0, "raman_active": true, "kinetic_energy": "O 74%, Al 26%"}, {"frequency_cm-1": 249, "symmetry": "B2 (∥ b)", "relative_intensity": 0, "raman_active": true, "kinetic_energy": "O 65%, Ge 18%, Al 17%"}, {"frequency_cm-1": 252, "symmetry": "A1 (∥ c)", "relative_intensity": 2, "raman_active": true, "kinetic_energy": "Al 43%, O 40%, Ge 18%"}, {"frequency_cm-1": 254, "symmetry": "B2 (∥ b)", "relative_intensity": 0, "raman_active": true, "kinetic_energy": "Al 45%, O 45%"}, {"frequency_cm-1": 257, "symmetry": "A2", "relative_intensity": null, "raman_active": true, "kinetic_energy": "O 77%, Al 21%"}, {"frequency_cm-1": 262, "symmetry": "A2", "relative_intensity": null, "raman_active": true, "kinetic_energy": "Al 48%, O 45%"}, {"frequency_cm-1": 263, "symmetry": "B1 (∥ a)", "relative_intensity": 4, "raman_active": true, "kinetic_energy": "O 61%, Al 38%"}, {"frequency_cm-1": 266, "symmetry": "B2 (∥ b)", "relative_intensity": 2, "raman_active": true, "kinetic_energy": "O 51%, Al 37%"}, {"frequency_cm-1": 269, "symmetry": "B1 (∥ a)", "relative_intensity": 6, "raman_active": true, "kinetic_energy": "O 48%, Al 45%"}, {"frequency_cm-1": 275, "symmetry": "A1 (∥ c)", "relative_intensity": 0, "raman_active": true, "kinetic_energy": "O 60%, Al 32%"}, {"frequency_cm-1": 286, "symmetry": "A2", "relative_intensity": null, "raman_active": true, "kinetic_energy": "O 50%, Al 50%"}, {"frequency_cm-1": 286, "symmetry": "B1 (∥ a)", "relative_intensity": 0, "raman_active": true, "kinetic_energy": "Al 50%, O 43%"}, {"frequency_cm-1": 289, "symmetry": "A1 (∥ c)", "relative_intensity": 3, "raman_active": true, "kinetic_energy": "O 70%, Ge 18%"}, {"frequency_cm-1": 293, "symmetry": "B2 (∥ b)", "relative_intensity": 0, "raman_active": true, "kinetic_energy": "O 56%, Al 34%"}, {"frequency_cm-1": 294, "symmetry": "A2", "relative_intensity": null, "raman_active": true, "kinetic_energy": "O 82%, Al 16%"}, {"frequency_cm-1": 297, "symmetry": "A2", "relative_intensity": null, "raman_active": true, "kinetic_energy": "O 72%, Al 20%"}, {"frequency_cm-1": 297, "symmetry": "B2 (∥ b)", "relative_intensity": 0, "raman_active": true, "kinetic_energy": "Al 66%, O 28%"}, {"frequency_cm-1": 300, "symmetry": "B1 (∥ a)", "relative_intensity": 2, "raman_active": true, "kinetic_energy": "O 50%, Al 49%"}, {"frequency_cm-1": 303, "symmetry": "B2 (∥ b)", "relative_intensity": 1, "raman_active": true, "kinetic_energy": "Al 55%, O 34%"}, {"frequency_cm-1": 304, "symmetry": "B1 (∥ a)", "relative_intensity": 11, "raman_active": true, "kinetic_energy": "O 66%, Al 33%"}, {"frequency_cm-1": 304, "symmetry": "A2", "relative_intensity": null, "raman_active": true, "kinetic_energy": "Al 68%, O 30%"}, {"frequency_cm-1": 310, "symmetry": "A1 (∥ c)", "relative_intensity": 3, "raman_active": true, "kinetic_energy": "O 66%, Al 32%"}, {"frequency_cm-1": 314, "symmetry": "A1 (∥ c)", "relative_intensity": 2, "raman_active": true, "kinetic_energy": "O 60%, Al 39%"}, {"frequency_cm-1": 316, "symmetry": "B1 (∥ a)", "relative_intensity": 0, "raman_active": true, "kinetic_energy": "O 58%, Al 38%"}, {"frequency_cm-1": 319, "symmetry": "A1 (∥ c)", "relative_intensity": 3, "raman_active": true, "kinetic_energy": "O 64%, Al 36%"}, {"frequency_cm-1": 320, "symmetry": "B1 (∥ a)", "relative_intensity": 6, "raman_active": true, "kinetic_energy": "O 52%, Al 40%"}, {"frequency_cm-1": 331, "symmetry": "A2", "relative_intensity": null, "raman_active": true, "kinetic_energy": "Al 67%, O 33%"}, {"frequency_cm-1": 334, "symmetry": "B2 (∥ b)", "relative_intensity": 0, "raman_active": true, "kinetic_energy": "O 71%, Al 28%"}, {"frequency_cm-1": 335, "symmetry": "A1 (∥ c)", "relative_intensity": 11, "raman_active": true, "kinetic_energy": "O 53%, Al 40%"}, {"frequency_cm-1": 338, "symmetry": "B1 (∥ a)", "relative_intensity": 0, "raman_active": true, "kinetic_energy": "Al 54%, O 42%"}, {"frequency_cm-1": 340, "symmetry": "A1 (∥ c)", "relative_intensity": 10, "raman_active": true, "kinetic_energy": "O 64%, Al 26%"}, {"frequency_cm-1": 344, "symmetry": "B2 (∥ b)", "relative_intensity": 1, "raman_active": true, "kinetic_energy": "O 56%, Al 36%"}, {"frequency_cm-1": 348, "symmetry": "A2", "relative_intensity": null, "raman_active": true, "kinetic_energy": "Al 65%, O 33%"}, {"frequency_cm-1": 354, "symmetry": "A1 (∥ c)", "relative_intensity": 3, "raman_active": true, "kinetic_energy": "O 59%, Al 39%"}, {"frequency_cm-1": 356, "symmetry": "A2", "relative_intensity": null, "raman_active": true, "kinetic_energy": "O 65%, Al 35%"}, {"frequency_cm-1": 357, "symmetry": "B2 (∥ b)", "relative_intensity": 1, "raman_active": true, "kinetic_energy": "O 72%, Al 27%"}, {"frequency_cm-1": 362, "symmetry": "B1 (∥ a)", "relative_intensity": 9, "raman_active": true, "kinetic_energy": "Al 57%, O 43%"}, {"frequency_cm-1": 365, "symmetry": "B2 (∥ b)", "relative_intensity": 62, "raman_active": true, "kinetic_energy": "O 74%, Al 21%"}, {"frequency_cm-1": 370, "symmetry": "A1 (∥ c)", "relative_intensity": 8, "raman_active": true, "kinetic_energy": "O 54%, Al 41%"}, {"frequency_cm-1": 373, "symmetry": "B1 (∥ a)", "relative_intensity": 5, "raman_active": true, "kinetic_energy": "O 73%, Al 24%"}, {"frequency_cm-1": 378, "symmetry": "A2", "relative_intensity": null, "raman_active": true, "kinetic_energy": "O 82%, Al 17%"}, {"frequency_cm-1": 379, "symmetry": "A1 (∥ c)", "relative_intensity": 4, "raman_active": true, "kinetic_energy": "O 58%, Al 40%"}, {"frequency_cm-1": 379, "symmetry": "B2 (∥ b)", "relative_intensity": 22, "raman_active": true, "kinetic_energy": "O 63%, Al 33%"}, {"frequency_cm-1": 387, "symmetry": "A2", "relative_intensity": null, "raman_active": true, "kinetic_energy": "O 85%", "motion": "stretches Al–O"}, {"frequency_cm-1": 390, "symmetry": "A1 (∥ c)", "relative_intensity": 5, "raman_active": true, "kinetic_energy": "O 67%, Al 31%"}, {"frequency_cm-1": 390, "symmetry": "B1 (∥ a)", "relative_intensity": 3, "raman_active": true, "kinetic_energy": "O 77%, Al 21%"}, {"frequency_cm-1": 392, "symmetry": "B2 (∥ b)", "relative_intensity": 2, "raman_active": true, "kinetic_energy": "O 60%, Al 34%"}, {"frequency_cm-1": 399, "symmetry": "B2 (∥ b)", "relative_intensity": 4, "raman_active": true, "kinetic_energy": "O 66%, Al 29%"}, {"frequency_cm-1": 401, "symmetry": "A1 (∥ c)", "relative_intensity": 15, "raman_active": true, "kinetic_energy": "O 63%, Al 37%"}, {"frequency_cm-1": 406, "symmetry": "B2 (∥ b)", "relative_intensity": 11, "raman_active": true, "kinetic_energy": "O 60%, Al 37%"}, {"frequency_cm-1": 409, "symmetry": "B1 (∥ a)", "relative_intensity": 29, "raman_active": true, "kinetic_energy": "O 82%", "motion": "stretches Al–O"}, {"frequency_cm-1": 410, "symmetry": "A1 (∥ c)", "relative_intensity": 2, "raman_active": true, "kinetic_energy": "O 71%, Al 26%"}, {"frequency_cm-1": 413, "symmetry": "B2 (∥ b)", "relative_intensity": 0, "raman_active": true, "kinetic_energy": "O 59%, Al 38%"}, {"frequency_cm-1": 423, "symmetry": "A2", "relative_intensity": null, "raman_active": true, "kinetic_energy": "O 68%, Al 29%"}, {"frequency_cm-1": 426, "symmetry": "A1 (∥ c)", "relative_intensity": 0, "raman_active": true, "kinetic_energy": "O 57%, Al 40%"}, {"frequency_cm-1": 431, "symmetry": "B2 (∥ b)", "relative_intensity": 0, "raman_active": true, "kinetic_energy": "Al 59%, O 36%"}, {"frequency_cm-1": 444, "symmetry": "B1 (∥ a)", "relative_intensity": 3, "raman_active": true, "kinetic_energy": "O 64%, Al 33%"}, {"frequency_cm-1": 449, "symmetry": "B2 (∥ b)", "relative_intensity": 26, "raman_active": true, "kinetic_energy": "O 52%, Al 45%"}, {"frequency_cm-1": 450, "symmetry": "A1 (∥ c)", "relative_intensity": 0, "raman_active": true, "kinetic_energy": "O 49%, Al 45%"}, {"frequency_cm-1": 455, "symmetry": "A2", "relative_intensity": null, "raman_active": true, "kinetic_energy": "O 61%, Al 38%", "motion": "stretches Al–O"}, {"frequency_cm-1": 471, "symmetry": "B2 (∥ b)", "relative_intensity": 0, "raman_active": true, "kinetic_energy": "Al 49%, O 47%"}, {"frequency_cm-1": 478, "symmetry": "A1 (∥ c)", "relative_intensity": 2, "raman_active": true, "kinetic_energy": "Al 49%, O 49%"}, {"frequency_cm-1": 486, "symmetry": "A2", "relative_intensity": null, "raman_active": true, "kinetic_energy": "O 75%, Al 24%", "motion": "stretches Al–O"}, {"frequency_cm-1": 493, "symmetry": "B2 (∥ b)", "relative_intensity": 18, "raman_active": true, "kinetic_energy": "Al 71%, O 27%"}, {"frequency_cm-1": 494, "symmetry": "A1 (∥ c)", "relative_intensity": 43, "raman_active": true, "kinetic_energy": "Al 63%, O 36%"}, {"frequency_cm-1": 505, "symmetry": "A1 (∥ c)", "relative_intensity": 26, "raman_active": true, "kinetic_energy": "Al 58%, O 33%"}, {"frequency_cm-1": 507, "symmetry": "B1 (∥ a)", "relative_intensity": 0, "raman_active": true, "kinetic_energy": "O 50%, Al 42%"}, {"frequency_cm-1": 520, "symmetry": "B1 (∥ a)", "relative_intensity": 64, "raman_active": true, "kinetic_energy": "O 66%, Al 34%", "motion": "stretches Al–O"}, {"frequency_cm-1": 521, "symmetry": "A2", "relative_intensity": null, "raman_active": true, "kinetic_energy": "O 72%, Al 28%", "motion": "stretches Al–O"}, {"frequency_cm-1": 522, "symmetry": "B2 (∥ b)", "relative_intensity": 16, "raman_active": true, "kinetic_energy": "Al 58%, O 38%"}, {"frequency_cm-1": 522, "symmetry": "B2 (∥ b)", "relative_intensity": 13, "raman_active": true, "kinetic_energy": "O 51%, Al 47%"}, {"frequency_cm-1": 526, "symmetry": "A1 (∥ c)", "relative_intensity": 82, "raman_active": true, "kinetic_energy": "Al 79%, O 20%"}, {"frequency_cm-1": 529, "symmetry": "A2", "relative_intensity": null, "raman_active": true, "kinetic_energy": "O 56%, Al 39%", "motion": "stretches Al–O"}, {"frequency_cm-1": 532, "symmetry": "B1 (∥ a)", "relative_intensity": 24, "raman_active": true, "kinetic_energy": "O 60%, Al 35%", "motion": "stretches Al–O"}, {"frequency_cm-1": 538, "symmetry": "A2", "relative_intensity": null, "raman_active": true, "kinetic_energy": "O 85%", "motion": "stretches Al–O"}, {"frequency_cm-1": 544, "symmetry": "B2 (∥ b)", "relative_intensity": 59, "raman_active": true, "kinetic_energy": "Al 68%, O 30%", "motion": "stretches Al–O"}, {"frequency_cm-1": 546, "symmetry": "A1 (∥ c)", "relative_intensity": 12, "raman_active": true, "kinetic_energy": "Al 73%, O 26%", "motion": "stretches Al–O"}, {"frequency_cm-1": 546, "symmetry": "B1 (∥ a)", "relative_intensity": 7, "raman_active": true, "kinetic_energy": "O 56%, Al 43%", "motion": "stretches Al–O"}, {"frequency_cm-1": 551, "symmetry": "A2", "relative_intensity": null, "raman_active": true, "kinetic_energy": "O 49%, Al 41%", "motion": "stretches Al–O"}, {"frequency_cm-1": 551, "symmetry": "B1 (∥ a)", "relative_intensity": 100, "raman_active": true, "kinetic_energy": "O 67%, Al 33%", "motion": "stretches Al–O"}, {"frequency_cm-1": 555, "symmetry": "A2", "relative_intensity": null, "raman_active": true, "kinetic_energy": "O 68%, Al 32%", "motion": "stretches Al–O"}, {"frequency_cm-1": 555, "symmetry": "B1 (∥ a)", "relative_intensity": 32, "raman_active": true, "kinetic_energy": "Al 48%, O 40%"}, {"frequency_cm-1": 561, "symmetry": "A1 (∥ c)", "relative_intensity": 42, "raman_active": true, "kinetic_energy": "Al 54%, O 43%"}, {"frequency_cm-1": 562, "symmetry": "B2 (∥ b)", "relative_intensity": 10, "raman_active": true, "kinetic_energy": "Al 66%, O 33%", "motion": "stretches Al–O"}, {"frequency_cm-1": 571, "symmetry": "A1 (∥ c)", "relative_intensity": 2, "raman_active": true, "kinetic_energy": "Al 59%, O 38%", "motion": "stretches Al–O"}, {"frequency_cm-1": 578, "symmetry": "B2 (∥ b)", "relative_intensity": 0, "raman_active": true, "kinetic_energy": "Al 76%, O 23%", "motion": "stretches Al–O"}, {"frequency_cm-1": 585, "symmetry": "A1 (∥ c)", "relative_intensity": 0, "raman_active": true, "kinetic_energy": "O 63%, Al 32%"}, {"frequency_cm-1": 593, "symmetry": "B1 (∥ a)", "relative_intensity": 0, "raman_active": true, "kinetic_energy": "O 88%", "motion": "stretches Al–O"}, {"frequency_cm-1": 593, "symmetry": "A2", "relative_intensity": null, "raman_active": true, "kinetic_energy": "O 54%, Al 35%"}, {"frequency_cm-1": 597, "symmetry": "B2 (∥ b)", "relative_intensity": 2, "raman_active": true, "kinetic_energy": "O 50%, Al 45%"}, {"frequency_cm-1": 598, "symmetry": "A1 (∥ c)", "relative_intensity": 10, "raman_active": true, "kinetic_energy": "O 50%, Al 45%"}, {"frequency_cm-1": 612, "symmetry": "B1 (∥ a)", "relative_intensity": 0, "raman_active": true, "kinetic_energy": "O 80%", "motion": "stretches Al–O"}, {"frequency_cm-1": 616, "symmetry": "A2", "relative_intensity": null, "raman_active": true, "kinetic_energy": "O 80%, Al 16%", "motion": "stretches Al–O"}, {"frequency_cm-1": 624, "symmetry": "B2 (∥ b)", "relative_intensity": 4, "raman_active": true, "kinetic_energy": "O 48%, Al 48%"}, {"frequency_cm-1": 629, "symmetry": "A1 (∥ c)", "relative_intensity": 8, "raman_active": true, "kinetic_energy": "O 49%, Al 48%"}, {"frequency_cm-1": 630, "symmetry": "B2 (∥ b)", "relative_intensity": 0, "raman_active": true, "kinetic_energy": "O 75%, Al 22%", "motion": "stretches Al–O"}, {"frequency_cm-1": 632, "symmetry": "B1 (∥ a)", "relative_intensity": 0, "raman_active": true, "kinetic_energy": "O 69%, Al 30%", "motion": "stretches Al–O"}, {"frequency_cm-1": 633, "symmetry": "A2", "relative_intensity": null, "raman_active": true, "kinetic_energy": "O 53%, Al 47%", "motion": "stretches Al–O"}, {"frequency_cm-1": 653, "symmetry": "B2 (∥ b)", "relative_intensity": 51, "raman_active": true, "kinetic_energy": "O 76%, Al 19%", "motion": "stretches Al–O"}, {"frequency_cm-1": 665, "symmetry": "A1 (∥ c)", "relative_intensity": 6, "raman_active": true, "kinetic_energy": "O 85%", "motion": "stretches Ge–O and Al–O"}, {"frequency_cm-1": 667, "symmetry": "B2 (∥ b)", "relative_intensity": 0, "raman_active": true, "kinetic_energy": "O 83%", "motion": "stretches Al–O and Ge–O"}, {"frequency_cm-1": 672, "symmetry": "A1 (∥ c)", "relative_intensity": 1, "raman_active": true, "kinetic_energy": "O 72%, Al 25%", "motion": "stretches Al–O"}, {"frequency_cm-1": 677, "symmetry": "B1 (∥ a)", "relative_intensity": 0, "raman_active": true, "kinetic_energy": "O 88%", "motion": "stretches Al–O"}, {"frequency_cm-1": 677, "symmetry": "A2", "relative_intensity": null, "raman_active": true, "kinetic_energy": "O 83%", "motion": "stretches Al–O"}, {"frequency_cm-1": 680, "symmetry": "A1 (∥ c)", "relative_intensity": 5, "raman_active": true, "kinetic_energy": "O 73%, Al 24%", "motion": "stretches Al–O"}, {"frequency_cm-1": 687, "symmetry": "B2 (∥ b)", "relative_intensity": 1, "raman_active": true, "kinetic_energy": "O 82%, Al 16%", "motion": "stretches Al–O"}, {"frequency_cm-1": 703, "symmetry": "A1 (∥ c)", "relative_intensity": 0, "raman_active": true, "kinetic_energy": "O 83%, Al 16%", "motion": "stretches Al–O"}, {"frequency_cm-1": 710, "symmetry": "B2 (∥ b)", "relative_intensity": 67, "raman_active": true, "kinetic_energy": "O 82%", "motion": "stretches Al–O"}, {"frequency_cm-1": 727, "symmetry": "A1 (∥ c)", "relative_intensity": 15, "raman_active": true, "kinetic_energy": "O 72%, Al 25%", "motion": "stretches Al–O"}, {"frequency_cm-1": 729, "symmetry": "B2 (∥ b)", "relative_intensity": 23, "raman_active": true, "kinetic_energy": "O 72%, Al 27%", "motion": "stretches Al–O"}, {"frequency_cm-1": 743, "symmetry": "A1 (∥ c)", "relative_intensity": 84, "raman_active": true, "kinetic_energy": "O 67%, Al 31%", "motion": "stretches Al–O"}, {"frequency_cm-1": 746, "symmetry": "A2", "relative_intensity": null, "raman_active": true, "kinetic_energy": "O 55%, Al 45%", "motion": "stretches Al–O"}, {"frequency_cm-1": 747, "symmetry": "B1 (∥ a)", "relative_intensity": 2, "raman_active": true, "kinetic_energy": "O 52%, Al 48%", "motion": "stretches Al–O"}, {"frequency_cm-1": 752, "symmetry": "A2", "relative_intensity": null, "raman_active": true, "kinetic_energy": "O 84%", "motion": "stretches Ge–O and Al–O"}, {"frequency_cm-1": 752, "symmetry": "B1 (∥ a)", "relative_intensity": 45, "raman_active": true, "kinetic_energy": "O 83%", "motion": "stretches Ge–O and Al–O"}, {"frequency_cm-1": 753, "symmetry": "A1 (∥ c)", "relative_intensity": 15, "raman_active": true, "kinetic_energy": "O 81%, Al 19%", "motion": "stretches Al–O"}, {"frequency_cm-1": 754, "symmetry": "B2 (∥ b)", "relative_intensity": 25, "raman_active": true, "kinetic_energy": "O 83%, Al 16%", "motion": "stretches Al–O"}, {"frequency_cm-1": 766, "symmetry": "A2", "relative_intensity": null, "raman_active": true, "kinetic_energy": "O 57%, Al 43%", "motion": "stretches Al–O"}, {"frequency_cm-1": 770, "symmetry": "B1 (∥ a)", "relative_intensity": 24, "raman_active": true, "kinetic_energy": "O 54%, Al 46%", "motion": "stretches Al–O"}, {"frequency_cm-1": 771, "symmetry": "B2 (∥ b)", "relative_intensity": 3, "raman_active": true, "kinetic_energy": "O 80%, Al 18%", "motion": "stretches Al–O"}, {"frequency_cm-1": 783, "symmetry": "B2 (∥ b)", "relative_intensity": 5, "raman_active": true, "kinetic_energy": "O 79%, Al 21%", "motion": "stretches Al–O"}, {"frequency_cm-1": 794, "symmetry": "A1 (∥ c)", "relative_intensity": 7, "raman_active": true, "kinetic_energy": "O 86%", "motion": "stretches Al–O and Ge–O"}, {"frequency_cm-1": 797, "symmetry": "A1 (∥ c)", "relative_intensity": 0, "raman_active": true, "kinetic_energy": "O 81%", "motion": "stretches Al–O"}, {"frequency_cm-1": 797, "symmetry": "B2 (∥ b)", "relative_intensity": 0, "raman_active": true, "kinetic_energy": "O 79%, Al 16%", "motion": "stretches Al–O"}, {"frequency_cm-1": 806, "symmetry": "A1 (∥ c)", "relative_intensity": 16, "raman_active": true, "kinetic_energy": "O 85%", "motion": "stretches Al–O"}, {"frequency_cm-1": 814, "symmetry": "B2 (∥ b)", "relative_intensity": 15, "raman_active": true, "kinetic_energy": "O 86%", "motion": "stretches Al–O"}, {"frequency_cm-1": 814, "symmetry": "A1 (∥ c)", "relative_intensity": 13, "raman_active": true, "kinetic_energy": "O 87%", "motion": "stretches Al–O"}, {"frequency_cm-1": 816, "symmetry": "B2 (∥ b)", "relative_intensity": 0, "raman_active": true, "kinetic_energy": "O 92%", "motion": "stretches Al–O"}, {"frequency_cm-1": 821, "symmetry": "A1 (∥ c)", "relative_intensity": 0, "raman_active": true, "kinetic_energy": "O 86%", "motion": "stretches Al–O"}, {"frequency_cm-1": 823, "symmetry": "B2 (∥ b)", "relative_intensity": 0, "raman_active": true, "kinetic_energy": "O 90%", "motion": "stretches Al–O"}, {"frequency_cm-1": 833, "symmetry": "A1 (∥ c)", "relative_intensity": 5, "raman_active": true, "kinetic_energy": "O 86%", "motion": "stretches Al–O"}, {"frequency_cm-1": 839, "symmetry": "A2", "relative_intensity": null, "raman_active": true, "kinetic_energy": "O 82%", "motion": "stretches Al–O and Ge–O"}, {"frequency_cm-1": 840, "symmetry": "B1 (∥ a)", "relative_intensity": 55, "raman_active": true, "kinetic_energy": "O 82%", "motion": "stretches Al–O and Ge–O"}, {"frequency_cm-1": 840, "symmetry": "A2", "relative_intensity": null, "raman_active": true, "kinetic_energy": "O 66%, Al 34%", "motion": "stretches Al–O"}, {"frequency_cm-1": 841, "symmetry": "B2 (∥ b)", "relative_intensity": 0, "raman_active": true, "kinetic_energy": "O 82%, Al 16%", "motion": "stretches Al–O"}, {"frequency_cm-1": 842, "symmetry": "B1 (∥ a)", "relative_intensity": 39, "raman_active": true, "kinetic_energy": "O 65%, Al 35%", "motion": "stretches Al–O"}, {"frequency_cm-1": 853, "symmetry": "A1 (∥ c)", "relative_intensity": 2, "raman_active": true, "kinetic_energy": "O 80%, Al 19%", "motion": "stretches Al–O"}, {"frequency_cm-1": 854, "symmetry": "B2 (∥ b)", "relative_intensity": 10, "raman_active": true, "kinetic_energy": "O 81%, Al 18%", "motion": "stretches Al–O"}, {"frequency_cm-1": 861, "symmetry": "A1 (∥ c)", "relative_intensity": 3, "raman_active": true, "kinetic_energy": "O 86%", "motion": "stretches Al–O"}, {"frequency_cm-1": 867, "symmetry": "A2", "relative_intensity": null, "raman_active": true, "kinetic_energy": "O 65%, Al 35%", "motion": "stretches Al–O"}, {"frequency_cm-1": 867, "symmetry": "B1 (∥ a)", "relative_intensity": 62, "raman_active": true, "kinetic_energy": "O 65%, Al 35%", "motion": "stretches Al–O"}, {"frequency_cm-1": 877, "symmetry": "B2 (∥ b)", "relative_intensity": 0, "raman_active": true, "kinetic_energy": "O 83%", "motion": "stretches Al–O"}, {"frequency_cm-1": 885, "symmetry": "A1 (∥ c)", "relative_intensity": 9, "raman_active": true, "kinetic_energy": "O 91%", "motion": "stretches Al–O"}, {"frequency_cm-1": 905, "symmetry": "A1 (∥ c)", "relative_intensity": 2, "raman_active": true, "kinetic_energy": "O 76%, Al 22%", "motion": "stretches Al–O"}, {"frequency_cm-1": 916, "symmetry": "B2 (∥ b)", "relative_intensity": 5, "raman_active": true, "kinetic_energy": "O 82%, Al 17%", "motion": "stretches Al–O"}, {"frequency_cm-1": 922, "symmetry": "B2 (∥ b)", "relative_intensity": 24, "raman_active": true, "kinetic_energy": "O 73%, Al 26%", "motion": "stretches Al–O"}, {"frequency_cm-1": 957, "symmetry": "A1 (∥ c)", "relative_intensity": 0, "raman_active": true, "kinetic_energy": "O 72%, Al 28%", "motion": "stretches Al–O"}, {"frequency_cm-1": 974, "symmetry": "B2 (∥ b)", "relative_intensity": 0, "raman_active": true, "kinetic_energy": "O 71%, Al 28%", "motion": "stretches Al–O"}, {"frequency_cm-1": 1024, "symmetry": "A1 (∥ c)", "relative_intensity": 28, "raman_active": true, "kinetic_energy": "O 77%, Al 23%", "motion": "stretches Al–O"}, {"frequency_cm-1": 1027, "symmetry": "B2 (∥ b)", "relative_intensity": 16, "raman_active": true, "kinetic_energy": "O 76%, Al 24%", "motion": "stretches Al–O"}]}, "structure": {"cell": {"a": 5.866, "b": 30.504, "c": 7.754}, "sites": [["Al", "4a", 0, 0.0236, 0], ["Al", "4a", 0, 0.0986, 0.3449], ["Al", "4a", 0, 0.2767, 0.0299], ["Al", "4a", 0, 0.3557, 0.3635], ["Al", "4a", 0, 0.4016, 0.8438], ["Al", "4a", 0, 0.4716, 0.5138], ["Al", "8b", 0.2431, 0.4411, 0.1712], ["Al", "8b", 0.2472, 0.3147, 0.6992], ["Ge", "4a", 0, 0.118, 0.9658], ["Ge", "4a", 0, 0.2552, 0.3871], ["O", "4a", 0, 0.0257, 0.6053], ["O", "4a", 0, 0.0758, 0.1267], ["O", "4a", 0, 0.0982, 0.7579], ["O", "4a", 0, 0.1535, 0.2719], ["O", "4a", 0, 0.2254, 0.139], ["O", "4a", 0, 0.282, 0.5899], ["O", "4a", 0, 0.3033, 0.2409], ["O", "4a", 0, 0.3428, 0.8011], ["O", "4a", 0, 0.4022, 0.2446], ["O", "4a", 0, 0.4275, 0.6506], ["O", "4a", 0, 0.4753, 0.0988], ["O", "8b", 0.2447, 0.1524, 0.9885], ["O", "8b", 0.2468, 0.0893, 0.4586], ["O", "8b", 0.2463, 0.2764, 0.8996], ["O", "8b", 0.249, 0.468, 0.3876]], "relaxed_in": "r²SCAN", "starting_structure": "a calculated one from the Materials Project"}, "ground_state": {"method": "r²SCAN", "program": "dft", "energy_above_hull_meV_per_atom": 67, "magnetic_order": "none"}, "notes_on_the_results": {"notes": ["The second strongest line, at 743 cm⁻¹, is 84% as strong as the strongest, so a small error could make them change places.", "The Born charges, as means over directions and each element's atoms, are 2.82 for Al, 3.33 for Ge and −1.83 for O. A line's dipole needn't follow from the mean Born charges, since their principal values run from 2.18 to 3.43 for Al, from 2.83 to 4.09 for Ge and from −2.49 to −0.97 for O."]}, "run_times": {"this_property": ["r²SCAN DFPT Γ-point phonons, permittivity and Born charges with their ground state (62 atoms, 20 k-points, further k-points of its own for the field's response): 4.4 min on 16 vCPUs (AMD EPYC)."]}}